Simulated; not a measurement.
{"formula": "Sr16Cu8O23", "space_group": "P-1", "property": "a calculation that gave no result", "of": {"calculation": "an absorption spectrum", "settings": {"gap": "HSE06", "wavelength": 589, "thickness": 500}}, "method": {"name": "an absorption spectrum, for the crystal as relaxed in r²SCAN", "program": "dft"}, "notes": ["The remaining notes are on the crystal's structure and ground state.", "r²SCAN binds monovalent Cu in oxides too weakly against divalent Cu and the metal, by about 0.1 eV for each Cu atom in our test against measurement. So it makes Cu₂O unstable against CuO and Cu, though the real one is stable.", "r²SCAN can choose the wrong magnetic order, or give one to a crystal that really has none."], "caution": "The crystal's structure or ground state is in some doubt; see the notes after the results.", "structure": {"cell": {"a": 6.832, "b": 10.105, "c": 11.248, "alpha": 106.57, "beta": 98.12, "gamma": 105.87}, "sites": [["Sr", "2i", 0.0305, 0.7411, 0.3748], ["Sr", "2i", 0.0927, 0.3861, 0.3775], ["Sr", "2i", 0.1553, 0.8632, 0.1251], ["Sr", "2i", 0.2065, 0.5093, 0.1283], ["Sr", "2i", 0.2818, 0.9914, 0.8742], ["Sr", "2i", 0.3418, 0.6412, 0.8713], ["Sr", "2i", 0.4054, 0.1138, 0.6255], ["Sr", "2i", 0.4657, 0.7612, 0.6229], ["Cu", "2i", 0.0668, 0.0653, 0.3763], ["Cu", "2i", 0.1869, 0.1862, 0.1255], ["Cu", "2i", 0.3218, 0.3208, 0.8793], ["Cu", "2i", 0.4394, 0.4379, 0.6271], ["O", "1a", 0, 0, 0], ["O", "2i", 0.0472, 0.7372, 0.8742], ["O", "2i", 0.1052, 0.4021, 0.8845], ["O", "2i", 0.1156, 0.1163, 0.7457], ["O", "2i", 0.168, 0.8562, 0.6223], ["O", "2i", 0.2059, 0.5153, 0.6255], ["O", "2i", 0.253, 0.2511, 0.5017], ["O", "2i", 0.3012, 0.9861, 0.3755], ["O", "2i", 0.3265, 0.6394, 0.3727], ["O", "2i", 0.3731, 0.3739, 0.2483], ["O", "2i", 0.4183, 0.1069, 0.1256], ["O", "2i", 0.4474, 0.7461, 0.1157]], "relaxed_in": "r²SCAN", "starting_structure": "a calculated one from the Materials Project"}, "ground_state": {"method": "r²SCAN", "program": "dft", "energy_above_hull_meV_per_atom": 17, "magnetic_order": "antiferromagnetic"}, "notes_on_the_results": {"notes": ["It was stopped before it finished.", "The remaining notes are on the crystal's structure and ground state.", "Without a U, the gap in r²SCAN of a compound with moments on an open d shell can be several times too narrow."]}, "run_times": {"this_calculation": ["r²SCAN single point with independent-particle optics, unfinished (47 atoms, 72 k-points, 226 empty bands, spin-polarised): 6.3 h on 16 vCPUs (AMD EPYC)."]}}